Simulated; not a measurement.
{"formula": "CdO", "space_group": "Fm-3m", "property": "relaxed structure and ground state", "method": {"name": "PBEsol", "program": "VASP 6.6.1", "in_general": "The crystal is relaxed with density functional theory in VASP, a plane-wave PAW code, using PBEsol, a GGA functional, with spin. DFT starts from a learned potential's guess (PET-MAD or PET-OMat) where that lies near the starting structure, and from the starting structure too where the guess goes far. A few collinear magnetic orders are tried wherever a moment survives, and the relaxation keeps the starting symmetry unless such an order lowers it. All this is at 0 K, for perfectly ordered crystals, without zero-point energy, spin–orbit coupling, a Hubbard U or long-range dispersion forces. VASP gives the energies, forces and stresses, and our own optimiser moves the atoms and the cell, with the stress corrected for the finite cutoff."}, "structure": {"cell": {"a": 4.689}, "sites": [["Cd", "4a", 0, 0, 0], ["O", "4b", 0.5, 0.5, 0.5]], "relaxed_in": "PBEsol", "starting_structure": "a measured one from the Crystallography Open Database", "before_relaxation": {"space_group": "Fm-3m", "cell": {"a": 4.696}, "sites": [["Cd", "4a", 0, 0, 0], ["O", "4b", 0.5, 0.5, 0.5]]}}, "values": {"volume_Å3_per_atom": 12.89, "density_g_per_cm3": 8.27, "formation_energy_eV_per_atom": -1.078, "band_gap_eV": 0.0, "magnetic_order": "none"}, "measured": ["Measured at an unlisted temperature: a = 4.696 Å (Zhang, Physics and Chemistry of Minerals, 1999; COD 9006671). The relaxed volume is 0.5% smaller."], "notes_on_the_results": {"notes": ["Relaxed CdO: space group Fm-3m, 2 atoms in the primitive cell, 12.89 Å³ per atom, 8.27 g/cm³", "Neighbours: Cd has 6 O at 2.34 Å [CdO₆ octahedron]. O has 6 Cd at 2.34 Å. The shortest Cd–Cd distance is 3.32 Å.", "Formation energy: −1.078 eV per atom, from hcp Cd (space group P6_3/mmc) and O₂ molecules.", "Magnetism: no moments. No lower state came from starting with parallel spins.", "Band gap (PBEsol): none, as the valence and conduction bands overlap, by at least 0.51 eV. The density of states at the Fermi level, averaged over about 0.1 eV, is 0.05 per eV per atom."]}, "run_times": {"this_calculation": ["VASP, PBEsol single point, 3 runs (2 atoms, light settings): from 7 s (8×8×8 k-mesh) to 9 s (8×8×8 k-mesh, spin-polarised) on 16 vCPUs, summing to 24 s.", "The learned potential PET-OMat, finite-difference Hessian to precondition DFT's relaxation, 2 runs (2 atoms): 8 to 9 s each on 4 vCPUs (AMD EPYC).", "VASP, PBEsol relaxation, 2 runs (2 atoms, 3 steps): 14 s (12×12×12 k-mesh) and 22 s (16×16×16 k-mesh) on 16 vCPUs (AMD EPYC).", "VASP, PBEsol single point with band energies (2 atoms, 12×12×12 k-mesh, bands at 620 k-points): 25 s on 16 vCPUs (Intel Xeon).", "Together these used 24 vCPU-minutes."]}}